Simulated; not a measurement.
{"formula": "LaNb3O9", "space_group": "C2", "property": "elastic stiffness", "method": {"name": "r²SCAN, from the stresses under small strains with the atoms relaxed, at 0 K", "program": "dft", "known_error": "In our tests of r²SCAN on semiconductors and insulators without moments, the bulk modulus was typically 6% from the measured one (167 crystals), and the shear modulus 4%, mostly too high (57)."}, "notes": ["The remaining notes are on the crystal's structure and ground state.", "The gap in r²SCAN is typically 20 to 30% too narrow, by our tests."], "caution": "Some of these results are doubtful; see the notes after them.", "values": {"bulk_modulus_GPa": null, "shear_modulus_GPa": null, "young_modulus_GPa": null, "poisson_ratio": null, "elastically_stable": null, "elastic_constants_GPa": null, "density_g_per_cm3": 5.05}, "structure": {"cell": {"a": 16.776, "b": 5.578, "c": 9.688, "beta": 125.5}, "sites": [["La", "4c", 0.1691, 0, 0.3373], ["Nb", "4c", 0.0755, 0.501, 0.4109], ["Nb", "4c", 0.0844, 1.0042, 0.9174], ["Nb", "4c", 0.2479, 1.0007, 0.762], ["O", "2a", 0, 0.9838, 0], ["O", "2b", 0, 0.4761, 0.5], ["O", "4c", 0.0092, 0.2203, 0.2527], ["O", "4c", 0.009, 0.7403, 0.249], ["O", "4c", 0.164, 0.7403, 0.0972], ["O", "4c", 0.1659, 0.2214, 0.0984], ["O", "4c", 0.1662, 0.978, 0.8364], ["O", "4c", 0.1734, 0.2219, 0.5761], ["O", "4c", 0.1736, 0.7238, 0.5767], ["O", "4c", 0.1751, 0.4663, 0.3512]], "relaxed_in": "r²SCAN", "starting_structure": "a calculated one from the Alexandria database"}, "ground_state": {"method": "r²SCAN", "program": "dft", "energy_above_hull_meV_per_atom": 25, "magnetic_order": "none"}, "notes_on_the_results": {"notes": ["A strain of about 1% moves atoms by up to 0.16 Å, too far for the stresses to be taken as linear in it, so there are no reliable elastic constants. The crystal is very soft along that motion, or unstable. Atoms of the site O10, counting that element's sites in the structure's order, move furthest, one of them roughly along b, under the strain ε₂ = −1%, ε₄ = +1.5% (x along a and y in the plane of a and b).", "A linear fit to the stresses all the same gives, in GPa, C₁₁ = 321, C₁₂ = 137, C₁₃ = 132, C₂₂ = 198, C₂₃ = 100, C₃₃ = 254, C₄₄ = 51.2, C₅₅ = 62.8, C₆₆ = 40.1, C₁₅ = −25.2, C₂₅ = −17.0, C₃₅ = 6.3, C₄₆ = 0.8 (atoms relaxed under strains of about 1%, x along a and y in the plane of a and b). Hill's mean of those gives a bulk modulus of 162 GPa and a shear modulus of 55.4 GPa. These numbers may be far off, and don't count as results.", "The remaining notes are on the crystal's structure and ground state.", "The crystal lies 25 meV per atom above another structure of this formula, one from Alexandria in space group P2_1/m."]}, "run_times": {"this_property": ["r²SCAN relaxation in a fixed cell for the elastic constants, 8 runs (26 atoms, 60 k-points): from 36 s (6 steps) to 1.7 min (8 steps) on 16 vCPUs, summing to 8.1 min."]}}